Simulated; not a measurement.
{"formula": "Zr5Zn4Al", "space_group": "P4/mmm", "property": "electric field gradients and quadrupole couplings", "method": {"name": "r²SCAN", "program": "dft", "known_error": "In our tests on 74 crystals, 83 quadrupole couplings of various elements lay typically 10% from the measured ones, and within 25% four times in five, though small ones can be far off."}, "notes": ["The gradients are for atoms at rest. Vzz is the tensor's principal value of largest size. A coupling is the size of eQVzz/h, for the isotope's tabulated quadrupole moment Q (Stone, IAEA, INDC(NDS)-0833, 2021). A site's number counts its element's sites in the structure's order."], "values": {"sites": {"Zr1": {"Vzz_1e21_V_per_m2": 0.26, "asymmetry": 0.0, "isotope": "91Zr", "quadrupole_coupling_size_MHz": 1.12, "highest_NQR_line_MHz": 0.335}, "Zr2": {"Vzz_1e21_V_per_m2": 0.47, "asymmetry": 0.0, "isotope": "91Zr", "quadrupole_coupling_size_MHz": 2.02, "highest_NQR_line_MHz": 0.606}, "Zr3": {"Vzz_1e21_V_per_m2": 0.95, "asymmetry": 0.0, "isotope": "91Zr", "quadrupole_coupling_size_MHz": 4.03, "highest_NQR_line_MHz": 1.21}, "Zn1": {"Vzz_1e21_V_per_m2": 0.46, "asymmetry": 0.0, "isotope": "67Zn", "quadrupole_coupling_size_MHz": 1.36, "highest_NQR_line_MHz": 0.409}, "Zn2": {"Vzz_1e21_V_per_m2": 0.76, "asymmetry": 0.0, "isotope": "67Zn", "quadrupole_coupling_size_MHz": 2.24, "highest_NQR_line_MHz": 0.671}, "Al": {"Vzz_1e21_V_per_m2": -1.67, "asymmetry": 0.0, "Vzz_axis": "along c", "isotope": "27Al", "quadrupole_coupling_size_MHz": 5.92, "highest_NQR_line_MHz": 1.78}}}, "structure": {"cell": {"a": 3.279, "c": 17.246}, "sites": [["Zr", "1a", 0, 0, 0], ["Zr", "2g", 0, 0, 0.1961], ["Zr", "2g", 0, 0, 0.3941], ["Zn", "2h", 0.5, 0.5, 0.0978], ["Zn", "2h", 0.5, 0.5, 0.2928], ["Al", "1d", 0.5, 0.5, 0.5]], "relaxed_in": "r²SCAN", "starting_structure": "a calculated one from the Alexandria database"}, "ground_state": {"method": "r²SCAN", "program": "dft", "energy_above_hull_meV_per_atom": 39, "magnetic_order": "none"}, "notes_on_the_results": {"notes": ["By Löwdin's projections, Al's p orbital along the axis of Vzz holds 0.94 electrons, and the two across it 0.78 each on average. These counts move charge from anions to cations, so they compare only between sites with like neighbours, and to about 0.03 electron. In our tests an imbalance of under 0.2 electron followed the gradient poorly.", "At Zr1, Zr2, Zr3, Zn1 and Zn2, a coarser mesh of k-points may change the gradient by up to a quarter, or by 0.04 × 10²¹ V/m² where it is small."]}, "run_times": {"this_property": ["r²SCAN single point with electric field gradients (10 atoms, 2,166 k-points): 17 s on 16 vCPUs (AMD EPYC).", "r²SCAN single point with electric field gradients (10 atoms, 1,024 k-points): 33 s on 4 vCPUs (AMD EPYC).", "r²SCAN single point (10 atoms, 484 k-points): 26 s on 4 vCPUs (AMD EPYC).", "Together these used 8.5 vCPU-minutes."]}}